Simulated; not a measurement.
{"formula": "Sc6P2OS3", "space_group": "C2/m", "property": "band gap", "method": {"name": "HSE06, without phonons or spin–orbit coupling", "program": "dft", "known_error": "In our tests HSE06 closed several narrow gaps, of up to 0.3 eV, and an optical one of 0.75 eV. A zero can also be false where the real crystal has a lower symmetry."}, "notes": ["The calculation keeps the crystal's symmetry, so it could miss a gap that needs orbitals or charges to order, or atoms to pair."], "values": {"band_gap_eV": 0.0}, "structure": {"cell": {"a": 15.923, "b": 3.627, "c": 7.304, "beta": 104.11}, "sites": [["Sc", "4i", 0.1465, 0, 0.0767], ["Sc", "4i", 0.1664, 0, 0.5771], ["Sc", "4i", 0.4986, 0, 0.777], ["P", "4i", 0.3347, 0, 0.6717], ["O", "2a", 0, 0, 0], ["S", "2c", 0, 0, 0.5], ["S", "4i", 0.3329, 0, 0.1632]], "relaxed_in": "r²SCAN", "starting_structure": "a calculated one from the Alexandria database"}, "ground_state": {"method": "r²SCAN", "program": "dft", "energy_above_hull_meV_per_atom": 104, "band_gap_eV": 0.0, "magnetic_order": "none"}, "run_times": {"this_property": ["HSE06 single point with band energies (12 atoms, 80 k-points, bands at 12 k-points): 42 s on 16 vCPUs (Intel Xeon)."]}}